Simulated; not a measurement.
{"formula": "CdSnP2", "space_group": "I-42d", "property": "relaxed structure and ground state", "method": {"name": "r²SCAN0", "program": "dft", "in_general": "The crystal is relaxed with density functional theory in a plane-wave PAW code, using r²SCAN0, a hybrid of r²SCAN with a quarter of exact exchange, with spin. DFT starts from a learned potential's guess (PET-MAD or PET-OMat) where that lies near the starting structure, and from the starting structure too where the guess goes far. A few collinear magnetic orders are tried wherever a moment survives, and the relaxation keeps the starting symmetry unless such an order lowers it. All this is at 0 K, for perfectly ordered crystals, without zero-point energy, spin–orbit coupling, a Hubbard U or long-range dispersion forces. Here r²SCAN relaxes each crystal first and searches its magnetic orders. r²SCAN0 then relaxes it again on a coarser k-mesh, and its energy is corrected to the usual mesh by the change that r²SCAN shows between the two. In HSE06, where we tested it, that leaves an error of about 2 meV per atom in an insulator, and up to 20 in a metal. Where both functionals give a crystal no moments and a gap of over 0.15 eV, and r²SCAN shows that the coarser mesh displaces its structure, that is corrected in the same way.", "caveats": ["r²SCAN0 is meant for wide gaps. In our tests, those that it put under 5 eV were 0.8 eV too wide on average."]}, "structure": {"cell": {"a": 5.908, "c": 11.519}, "sites": [["Cd", "4a", 0, 0, 0], ["Sn", "4b", 0, 0, 0.5], ["P", "8d", 0.2597, 0.25, 0.125]], "relaxed_in": "r²SCAN0", "starting_structure": "a calculated one from the Materials Project", "before_relaxation": {"space_group": "I-42d", "cell": {"a": 5.931, "c": 11.618}, "sites": [["Cd", "4a", 0, 0, 0], ["Sn", "4b", 0, 0, 0.5], ["P", "8d", 0.2582, 0.25, 0.125]]}}, "values": {"volume_Å3_per_atom": 25.13, "density_g_per_cm3": 4.84, "formation_energy_eV_per_atom": -0.202, "band_gap_eV": 2.08, "least_direct_gap_eV": 2.08, "magnetic_order": "none"}, "notes_on_the_results": {"notes": ["Relaxed CdSnP₂: space group I-42d, 8 atoms in the primitive cell, 25.13 Å³ per atom, 4.84 g/cm³", "Neighbours: Cd has 4 P at 2.57 Å [CdP₄ tetrahedron]. Sn has 4 P at 2.50 Å [SnP₄ tetrahedron]. P has 2 Sn at 2.50 Å and 2 Cd at 2.57 Å.", "Formation energy: −0.202 eV per atom, from hcp Cd (space group P6_3/mmc), grey Sn (space group Fd-3m) and black P (space group Cmce; measured enthalpies usually start from red P or else from white P, which lies higher).", "Magnetism: no moments.", "r²SCAN had relaxed the crystal to 25.52 Å³ per atom.", "Band gap (r²SCAN0): 2.08 eV, direct, at Γ. On this structure r²SCAN's gap is 0.88 eV, and direct. r²SCAN0 is meant for wide gaps. In our tests, those that it put under 5 eV were 0.8 eV too wide on average."]}, "run_times": {"this_calculation": ["r²SCAN single point, 5 runs (8 atoms): from 5 s (75 k-points) to 19 s (75 k-points, spin-polarised) on 4 vCPUs (AMD EPYC), summing to 51 s.", "r²SCAN relaxation (8 atoms, 5×5×5 k-mesh, 4 steps): 35 s on 4 vCPUs (Intel Xeon).", "r²SCAN0 relaxation (8 atoms, 75 k-points, 4 steps): 1.8 min on 16 vCPUs (AMD EPYC).", "r²SCAN single point with band energies, 2 runs (8 atoms, 147 k-points): 8 s (bands at 3 k-points) and 19 s (bands at 70 k-points) on 4 vCPUs (AMD EPYC).", "r²SCAN0 single point (8 atoms, 75 k-points): 16 s on 16 vCPUs (AMD EPYC).", "Together these used 40 vCPU-minutes."]}}